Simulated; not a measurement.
{"formula": "La2MnAlS6", "space_group": "P2_1/c", "property": "band gap", "method": {"name": "HSE06, without phonons or spin–orbit coupling", "program": "dft", "known_error": "In our tests on 44 magnetic insulators of 3d metals, HSE06 missed the measured gap, mostly an edge of absorption, by 0.7 eV on average, and was usually too wide."}, "notes": ["Whether the gap is direct is judged in the zone of the magnetic cell, which is twice as large as the crystal's primitive cell and folds its bands.", "The remaining notes are on the crystal's structure and ground state.", "r²SCAN can choose the wrong magnetic order, or give one to a crystal that really has none."], "structure": {"cell": {"a": 6.356, "b": 7.217, "c": 11.149, "beta": 124.33}, "sites": [["La", "4e", 0.2878, 0.1052, 0.7508], ["Mn", "2a", 0, 0, 0], ["Al", "2d", 0.5, 0, 0.5], ["S", "4e", 0.1478, 0.009, 0.2477], ["S", "4e", 0.2437, 0.6711, 0.0461], ["S", "4e", 0.3554, 0.1803, 0.0462]], "relaxed_in": "r²SCAN", "starting_structure": "a calculated one from the Alexandria database"}, "values": {"band_gap_eV": 1.14, "gap_type": "indirect", "least_direct_gap_eV": 1.25}, "ground_state": {"method": "r²SCAN", "program": "dft", "energy_above_hull_meV_per_atom": 52, "band_gap_eV": 0.76, "magnetic_order": "antiferromagnetic"}, "run_times": {"this_property": ["HSE06 single point with band energies (40 atoms, 9 k-points, bands at 9 k-points, spin-polarised): 2.6 min on 32 vCPUs (AMD EPYC).", "PBEsol+U single point, 2 runs (40 atoms, 4 k-points, spin-polarised): 17 to 22 s each on 4 vCPUs (AMD EPYC).", "PBEsol+U search for the lowest filling of the orbitals (40 atoms, 4 k-points, spin-polarised, light settings): 72 s on 4 vCPUs (AMD EPYC).", "HSE06 single point with band energies (40 atoms, 9 k-points, bands at 9 k-points, spin-polarised): 29 min on 32 vCPUs (AMD EPYC).", "Together these used 17 vCPU-hours."]}}